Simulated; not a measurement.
{"formula": "MgIr4Zn8", "space_group": "I4/mmm", "property": "orbital make-up of the electronic states", "method": {"name": "r²SCAN, with Löwdin's projections of the states", "program": "our DFT code", "known_error": "In our tests on 61 crystals, our DFT code and VASP agreed within 0.05 eV on a centre and 1 point on a share nine times in ten, but another choice of orbitals often changes a share by 10 to 60% of itself, and typically moves a centre by 0.1 eV, or by 0.3 for an early metal's d and 0.7 for a metal's p."}, "notes": ["Our DFT code projects the states on free atoms' orbitals, made orthogonal by Löwdin's method, and our own script averages over energy, so counts and shares are approximate.", "A shell's centre is the mean energy of the middle 80% of its filled states, over all its element's atoms, and its marks are the means around their 10% and 90% points. Its count includes its share of the bonds, so a formally empty shell has one too.", "In our tests against measurement (in arXiv:1505.05245 and arXiv:2007.11150), r²SCAN put the d states of Zn and Cd 1.6 to 3.2 eV too high.", "Energies are from the Fermi level, and states are counted down to −12 eV, or −17 for Zn 3d. A shell may have gaps between its marks, so its centre is a mean and needn't be a level. Weight in a distant band can pull a mark far out, and the centre too.", "Densities of states are of both spins, and are converged to about 5%, except beside narrow peaks and in dips. Those at the Fermi level are averaged over about 0.1 eV, so beside a steep edge they take in its tail.", "These states are calculated without spin–orbit coupling, which would split Ir 5d."], "caution": "Some of these results are doubtful; see the notes after them.", "structure": {"cell": {"a": 8.466, "c": 5.605}, "sites": [["Mg", "2a", 0, 0, 0], ["Ir", "8f", 0.25, 0.25, 0.25], ["Zn", "8i", 0.3126, 0, 0], ["Zn", "8j", 0.2653, 0.5, 0]], "relaxed_in": "r²SCAN", "starting_structure": "a guess, made by putting other elements into a known structure and scaling its cell"}, "values": {"filled_shells": {"Ir 5d": {"electrons_per_atom": 8.6, "centre_eV": -2.75, "lower_mark_eV": -5.7, "upper_mark_eV": -0.9}, "Zn 3d": {"electrons_per_atom": 10.0, "centre_eV": -7.42, "lower_mark_eV": -7.9, "upper_mark_eV": -6.7}}, "states_at_the_fermi_level_per_eV_per_atom": 0.29, "mean_states_per_eV_per_atom_in_ranges_from_the_fermi_level": {"−1.5 to 0 eV": 0.45, "−0.3 to 0 eV": 0.33, "0 to 0.3 eV": 0.27, "0 to 1.5 eV": 0.3}, "shares_at_the_fermi_level_percent": {"Ir 5d": 48, "Zn 3d": 3, "the rest": 49}, "states_at_the_fermi_level_per_eV_per_atom_of_its_element": {"Ir 5d": 0.45, "Zn 3d": 0.014}}, "ground_state": {"method": "r²SCAN", "program": "our DFT code", "energy_above_hull_meV_per_atom": 50, "magnetic_order": "none"}, "notes_on_the_results": {"notes": ["Within 1.5 eV of the Fermi level the density of states, per eV and atom and averaged over about 0.1 eV, is highest (0.67) at −0.85 eV. Within 1.5 eV of the Fermi level it is lowest (0.26) at +0.30 eV.", "The rest of the states lies in shells that aren't named, such as most elements' outer s, or in no orbital, as between the atoms. At the Fermi level it is so large that the named shells are a poor description. Most metals' empty p shells aren't projected on, so their neighbours' counts and shares take in part of that weight."]}, "run_times": {"this_property": ["Our DFT code, r²SCAN single point with density of states (13 atoms, 8×8×8 k-mesh, 14×14×14 k-mesh for the density of states): 27 s on 16 vCPUs (AMD EPYC)."]}}